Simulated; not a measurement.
{"formula": "Na2Sn3Br8", "space_group": "C2/m", "property": "refractive index and optical absorption", "method": {"name": "r²SCAN+rVV10 by independent particles, moved to HSE06's gap, without excitons, local fields, phonons or spin–orbit coupling", "program": "dft", "known_error": "In our tests on 54 crystals with direct gaps over 1.2 eV, it missed the refractive index measured below the gap by 3% on average, while Abbe numbers were about a quarter too high, and absorption near the edge was often only half the measured."}, "notes": ["The onsets share the error of HSE06's gap. In our tests on 31 oxides and halides of Zn, Cd, Ga, In, Ge, Sn or Sb, HSE06's gap was nearly always narrower than the measured one, by 0.55 eV on average.", "Coordinates of k are in the reciprocal axes of the conventional cell.", "The remaining notes are on the crystal's structure and ground state.", "The gap of a halide in r²SCAN+rVV10 is typically 25 to 35% too narrow, by our tests."], "caution": "Some of these results are doubtful; see the notes after them.", "structure": {"cell": {"a": 13.538, "b": 8.486, "c": 7.361, "beta": 91.32}, "sites": [["Na", "4i", 0.2761, 0, 0.982], ["Sn", "2a", 0, 0, 0], ["Sn", "4h", 0, 0.2513, 0.5], ["Br", "4i", 0.1375, 0, 0.3186], ["Br", "4i", 0.3813, 0, 0.6419], ["Br", "8j", 0.131, 0.2382, 0.8318]], "relaxed_in": "r²SCAN+rVV10", "starting_structure": "a calculated one from the Alexandria database"}, "values": {"refractive_index_at_long_wavelengths": 2.13, "electronic_permittivity": 4.55, "refractive_index_at_589_nm": 2.26, "refractive_index_at_589_nm_by_polarisation": {"along b": 2.25, "at 43° from c": 2.25, "at 44° from a": 2.27}, "birefringence_at_long_wavelengths": 0.015, "birefringence_at_589_nm": 0.019, "abbe_number": 12, "onset_of_direct_absorption_at_1_per_μm_eV": 3.23, "onset_above_band_gap_eV": 0.11, "onset_of_direct_absorption_at_10_per_μm_eV": 3.61, "direct_absorption_at_589_nm_per_μm": 0, "efficiency_of_an_ideal_solar_cell_0.5_μm_thick_by_direct_absorption_percent": 2.6}, "ground_state": {"method": "r²SCAN+rVV10", "program": "dft", "energy_above_hull_meV_per_atom": 52, "magnetic_order": "none"}, "notes_on_the_results": {"notes": ["Every transition is moved up by 0.45 eV, which makes the least direct gap 3.12 eV, as in HSE06. That is also its band gap.", "The transition across r²SCAN+rVV10's least direct gap, at the zone-boundary point k = (1, 0, 0), is weak: its Kane energy 2|p|²/m is 0.97 eV, as a mean over polarisations. The first transition at that point whose mean Kane energy is 1 eV or more lies 1.40 eV higher.", "Some polarisation reaches 1 per μm at 3.14 eV, and at 3.51 eV all of them do, a spread of 0.37 eV. The first polarisation lies at 7° from a and the last along c, 82° apart.", "Up to 10 eV, the mean ε₂, smoothed by 0.1 eV, has a peak of 7.6 at 5.5 eV.", "Sunlight (AM1.5G) offers 1.3 mA/cm² above the band gap of 3.12 eV, of which a film 500 nm thick on a mirror, with no reflection at its front, absorbs 1.0. With only the radiative loss of a perfect absorber with that gap, a film's efficiency would be 2.6%.", "Spin–orbit coupling, which is left out, narrows the least direct gap by 0.07 eV, and may move the onsets by as much.", "The remaining notes are on the crystal's structure and ground state.", "The crystal's relaxation moved far from the starting structure."]}, "run_times": {"this_property": ["HSE06 single point with band energies (13 atoms, 3×3×3 k-mesh, bands at 6 k-points): 34 s on 16 vCPUs (Intel Xeon).", "r²SCAN+rVV10 single point with independent-particle optics (13 atoms, 48 k-points, 12-point k-mesh for the optics, 132 bands, k·p interpolation between the k-points): 76 s on 4 vCPUs (Intel Xeon).", "r²SCAN+rVV10 single point with independent-particle optics (13 atoms, 48 k-points, 1 k-point for the optics, 31 empty bands): 42 s on 4 vCPUs (Intel Xeon).", "Together these used 17 vCPU-minutes."]}}